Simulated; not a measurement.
{"formula": "Sc6NiBi2", "space_group": "P-62m", "property": "Bader charges", "method": {"name": "r²SCAN, with Bader's analysis of the density", "program": "our DFT code", "known_error": "In our tests on over 100 crystals, our DFT code's and VASP's mean charges of an element differed by 0.01 e in the median, and by about 0.3 e at most, in perchlorates, where our DFT code's match a calculation with all the electrons."}, "notes": ["A Bader charge is not an oxidation state: in a salt it's usually smaller, and in an alloy it also counts how the atoms share the space.", "Our own script averages the atoms' charges, and gives any maximum of the density on a bond between two like atoms of a non-metal or metalloid to those atoms.", "Electrons between the atoms, as in an electride, count as an atom's unless the density has a maximum there.", "The values leave out spin–orbit coupling.", "The remaining notes are on the crystal's structure and ground state.", "r²SCAN can give a metal moments that are too large, or that the real one lacks, and can choose the wrong order."], "structure": {"cell": {"a": 7.802, "c": 3.904}, "sites": [["Sc", "3f", 0.3909, 0, 0], ["Sc", "3g", 0.7684, 0, 0.5], ["Ni", "1a", 0, 0, 0], ["Bi", "2d", "1/3", "2/3", 0.5]], "relaxed_in": "r²SCAN", "starting_structure": "a calculated one from the Open Quantum Materials Database"}, "values": {"mean_charges_e": {"Sc": 1.26, "Ni": -3.27, "Bi": -2.13}, "mean_basin_volumes_Å3": {"Sc": 14.6, "Ni": 35.3, "Bi": 41.6}}, "ground_state": {"method": "r²SCAN", "program": "our DFT code", "energy_above_hull_meV_per_atom": 9, "magnetic_order": "ferromagnetic"}, "run_times": {"this_property": ["Our DFT code, r²SCAN single point with Bader charges (9 atoms, 624 k-points, spin-polarised): 57 s on 16 vCPUs (Intel Xeon)."]}}